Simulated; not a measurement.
{"formula": "NiZn8Ga2", "space_group": "C2/m", "property": "orbital make-up of the electronic states", "method": {"name": "r²SCAN, with Löwdin's projections of the states", "program": "our DFT code", "known_error": "In our tests on 61 crystals, our DFT code and VASP agreed within 0.05 eV on a centre and 1 point on a share nine times in ten, but another choice of orbitals often changes a share by 10 to 60% of itself, and typically moves a centre by 0.1 eV, or by 0.3 for an early metal's d and 0.7 for a metal's p."}, "notes": ["Our DFT code projects the states on free atoms' orbitals, made orthogonal by Löwdin's method, and our own script averages over energy, so counts and shares are approximate.", "A shell's centre is the mean energy of the middle 80% of its filled states, over all its element's atoms, and its marks are the means around their 10% and 90% points. Its count includes its share of the bonds, so a formally empty shell has one too.", "In our tests against measurement (in arXiv:1505.05245 and arXiv:2007.11150), r²SCAN put the d states of Zn and Cd 1.6 to 3.2 eV too high.", "Energies are from the Fermi level, and states are counted down to −12 eV, or −17 for Zn 3d, Ga 4s and Ga 4p. A shell may have gaps between its marks, so its centre is a mean and needn't be a level. Weight in a distant band can pull a mark far out, and the centre too.", "Densities of states are of both spins, and are converged to about 5%, except beside narrow peaks and in dips. Those at the Fermi level are averaged over about 0.1 eV, so beside a steep edge they take in its tail."], "caution": "Some of these results are doubtful; see the notes after them.", "values": {"filled_shells": {"Ni 3d": {"electrons_per_atom": 9.1, "centre_eV": -1.85, "lower_mark_eV": -3.1, "upper_mark_eV": -1.1}, "Zn 3d": {"electrons_per_atom": 10.0, "centre_eV": -7.81, "lower_mark_eV": -8.4, "upper_mark_eV": -7.2}, "Ga 4s": {"electrons_per_atom": 1.7, "centre_eV": -6.58, "lower_mark_eV": -10.1, "upper_mark_eV": -1.9}, "Ga 4p": {"electrons_per_atom": 3.3, "centre_eV": -3.85, "lower_mark_eV": -8.4, "upper_mark_eV": -0.8}}, "states_at_the_fermi_level_per_eV_per_atom": 0.23, "mean_states_per_eV_per_atom_in_ranges_from_the_fermi_level": {"−1.5 to 0 eV": 0.39, "−0.3 to 0 eV": 0.23, "0 to 0.3 eV": 0.25, "0 to 1.5 eV": 0.27}, "shares_at_the_fermi_level_percent": {"Ga 4p": 26, "Ni 3d": 12, "Ga 4s": 6, "Zn 3d": 2, "the rest": 54}, "states_at_the_fermi_level_per_eV_per_atom_of_its_element": {"Ni 3d": 0.31, "Zn 3d": 0.008, "Ga 4s": 0.071, "Ga 4p": 0.33}}, "structure": {"cell": {"a": 16.997, "b": 4.2, "c": 4.794, "beta": 104.89}, "sites": [["Ni", "2a", 0, 0, 0], ["Zn", "4i", 0.0772, 0, 0.6183], ["Zn", "4i", 0.1457, 0, 0.1724], ["Zn", "4i", 0.2493, 0, 0.8438], ["Zn", "4i", 0.4794, 0, 0.7369], ["Ga", "4i", 0.3251, 0, 0.4362]], "relaxed_in": "r²SCAN", "starting_structure": "a calculated one from the Alexandria database"}, "ground_state": {"method": "r²SCAN", "program": "our DFT code", "energy_above_hull_meV_per_atom": 92, "magnetic_order": "none"}, "notes_on_the_results": {"notes": ["Within 1.5 eV of the Fermi level the density of states, per eV and atom and averaged over about 0.1 eV, is highest (0.88) at the lower end of that range. Within 1.5 eV of the Fermi level it is lowest (0.22) at −0.10 eV.", "The rest of the states lies in shells that aren't named, such as most elements' outer s, or in no orbital, as between the atoms. At the Fermi level it is so large that the named shells are a poor description. Most metals' empty p shells aren't projected on, so their neighbours' counts and shares take in part of that weight.", "The remaining notes are on the crystal's structure and ground state.", "Started from a learned potential's guess instead, DFT relaxes the crystal into another form, with space group C2/m and 14.76 Å³ per atom, which is 16 meV per atom lower, and which the energy above the hull doesn't count."]}, "run_times": {"this_property": ["Our DFT code, r²SCAN single point with density of states (11 atoms, 648 k-points, 3,584-point k-mesh for the density of states): 98 s on 16 vCPUs (Intel Xeon)."]}}